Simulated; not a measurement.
{"material": "monolayer WSSe (Se side down) on TaN(110)", "family": "contacts to monolayer semiconductors", "design": {"channel": "Se-down-WSSe", "contact": "TaN", "face": "(110)"}, "system": "monolayer WSSe (Se side down) on TaN(110)", "channel": "WSSe (Se side down)", "contact": "TaN", "contact_structure": "rock salt", "contact_face": "(110)", "method": "One unstrained sheet on a slab of the contact, relaxed in r²SCAN+rVV10 by our DFT code, with 0.1 eV of Gaussian smearing, from a structure that the learned potential PET-MAD had chosen and relaxed. The free sheet's HSE06 band edges, with spin–orbit shifts from r²SCAN in VASP, are placed by the electrostatic potential at the sheet's innermost atoms. The values are the cells' weighted mean.", "check_against_measurements": {"summary": "Against published spectra of 18 monolayers on clean conductors (such as those of Bruix et al.), hole barriers were 0.20 eV off (root mean square, and 0.64 at worst), and the change from one channel to another 0.13 eV off, while three monolayer transistors' electron barriers (Xing et al. and Liu et al.) were 0.16 to 0.63 eV under the calculated ones. The change from one contact to another is much less sure: in those spectra it was 0.23 eV off, no better than predicting no change (0.20), and in devices, mostly of thicker flakes that were calculated as one sheet, it was 0.34 eV off against 0.42, a gain that rests on one laboratory's series, with only 5 of 14 large calculated changes measured at half their size or more. One more measured contact gave no result, as its relaxation didn't settle. A later comparison, with one spectrum each of MoSSe, WSSe, PtTe₂, phosphorene, arsenene and PbI₂ (such as that of Sakano et al.), was worse: their hole barriers were 0.38 eV off (0.73 for phosphorene), and a change of channel 0.41 eV, against 0.73 for predicting none. Beyond those, only the dichalcogenides of Mo and W, PtSe₂, InSe and GaSe were compared. The other properties, the metallic compounds and most of the other contacts weren't.", "properties": {"electron barrier": {"bar": "missed, with an error of 0.23 eV in a change of contact in spectra, against 0.20 for predicting no change, though it met the bar in devices and, over all the spectra, for a change of channel", "least_change_taken_as_resolved": "0.45 eV"}, "hole barrier": {"bar": "missed, with an error of 0.23 eV in a change of contact in spectra, against 0.20 for predicting no change, though it met the bar in devices and, over all the spectra, for a change of channel", "least_change_taken_as_resolved": "0.45 eV"}}, "failed": {"a barrier's change between two contacts, against spectra": "an error in a change of 0.23 eV, against a bar of 0.40 and 0.20 for predicting no change, though it beat that against devices"}}, "limits": "This is an ideal, clean and static contact to an undoped sheet, unlike a metal that is evaporated straight onto one. The free sheet's edges are moved rigidly, which leaves out the contact's screening of the gap and the mixing of their states. Barriers read from transistors can be far lower. Only pure Fe, Co and Ni have spin, and no charge density wave is looked for, though a contact's free top layer can relax into one. The sheet can shift one thin slab's work function by up to about 0.3 eV.", "notes": ["its edges are moved with the potential at its middle, so once carriers enter a band that lies on one side, the barriers can be off by about 0.3 eV"], "caution": "Some of these results are doubtful; see the notes after them.", "definitions": "The electron barrier is the sheet's conduction edge less the Fermi level, and the hole barrier the Fermi level less its valence edge. The spacing is between the two facing planes of atoms. The work of separation parts the two without letting either relax.", "free_sheet": {"structure": "Janus 2H", "lattice_A": [3.233, 3.233], "ionisation_energy_eV": 5.216, "electron_affinity_eV": 3.286}, "values": {"electron_barrier_eV": 0.66, "hole_barrier_eV": 1.27, "work_function_of_slab_underside_eV": 4.354, "vacuum_level_change_on_adding_sheet_eV": 0.291, "rigid_work_of_separation_J_per_m2": 1.15, "spacing_between_outer_planes_A": 2.631}, "cells": [{"contact_thickness": "6 planes", "contact_strains": [0.0422, -0.0427], "area_A2": 54.31, "weight": 0.5, "values": {"electron_barrier_eV": 0.643, "hole_barrier_eV": 1.287, "work_function_of_slab_underside_eV": 4.213, "vacuum_level_change_on_adding_sheet_eV": 0.418, "rigid_work_of_separation_J_per_m2": 1.093, "spacing_between_outer_planes_A": 2.643}, "largest_force_eV_per_A": 0.031, "structure_from_learned_potential": {"cell_A": [[3.233, 0.0, 0.0], [0.0, 16.799, 0.0], [0.0, 0.0, 27.691]], "symbols": ["W", "S", "Se", "W", "S", "Se", "W", "S", "Se", "W", "S", "Se", "W", "S", "Se", "W", "S", "Se", "Ta", "Ta", "Ta", "Ta", "N", "N", "N", "N", "Ta", "Ta", "Ta", "Ta", "N", "N", "N", "N", "Ta", "Ta", "Ta", "Ta", "N", "N", "N", "N", "Ta", "Ta", "Ta", "Ta", "N", "N", "N", "N", "Ta", "Ta", "Ta", "Ta", "N", "N", "N", "N", "Ta", "Ta", "Ta", "Ta", "N", "N", "N", "N"], "positions_A": [[2.399, 4.451, 19.115], [2.392, 6.309, 20.689], [2.369, 6.33, 17.488], [4.005, 7.254, 19.15], [4.035, 9.164, 20.601], [4.024, 9.039, 17.348], [2.428, 10.058, 19.03], [2.476, 11.887, 20.622], [2.479, 11.988, 17.372], [4.104, 12.852, 19.12], [4.111, 14.711, 20.691], [4.134, 14.725, 17.486], [2.498, 15.65, 19.148], [2.469, 17.565, 20.593], [2.479, 17.433, 17.344], [4.076, 18.457, 19.022], [4.027, 20.285, 20.616], [4.026, 20.387, 17.363], [-0.068, 12.564, 14.609], [0.053, 8.423, 14.612], [0.058, 4.166, 14.604], [-0.062, 0.027, 14.617], [-0.002, 2.097, 14.722], [-0.087, 14.691, 14.728], [-0.009, 10.492, 14.722], [0.078, 6.29, 14.726], [1.534, 14.697, 13.422], [1.607, 10.495, 13.382], [1.688, 6.299, 13.417], [1.614, 2.095, 13.381], [1.641, 4.204, 13.115], [1.593, -0.012, 13.118], [1.59, 12.604, 13.115], [1.64, 8.39, 13.119], [0.0, 0.0, 11.524], [0.0, 12.599, 11.524], [0.0, 8.4, 11.524], [0.0, 4.2, 11.524], [0.0, 6.3, 11.766], [0.0, 2.1, 11.766], [0.0, 14.699, 11.766], [0.0, 10.5, 11.766], [1.616, 2.1, 10.246], [1.616, 14.699, 10.246], [1.616, 10.5, 10.246], [1.616, 6.3, 10.246], [1.616, 8.4, 10.001], [1.616, 4.2, 10.001], [1.616, 16.799, 10.001], [1.616, 12.599, 10.001], [3.233, 4.2, 8.373], [3.233, 0.0, 8.373], [3.233, 12.599, 8.373], [3.233, 8.4, 8.373], [0.0, 10.5, 8.673], [0.0, 6.3, 8.673], [0.0, 2.1, 8.673], [0.0, 14.699, 8.673], [1.616, 6.3, 7.221], [1.616, 2.1, 7.221], [1.616, 14.699, 7.221], [1.616, 10.5, 7.221], [1.616, 12.599, 7.0], [1.616, 8.4, 7.0], [1.616, 4.2, 7.0], [1.616, 16.799, 7.0]]}, "structure_after_dft": {"cell_A": [[3.233, 0.0, 0.0], [0.0, 16.799, 0.0], [0.0, 0.0, 27.691]], "symbols": ["W", "S", "Se", "W", "S", "Se", "W", "S", "Se", "W", "S", "Se", "W", "S", "Se", "W", "S", "Se", "Ta", "Ta", "Ta", "Ta", "N", "N", "N", "N", "Ta", "Ta", "Ta", "Ta", "N", "N", "N", "N", "Ta", "Ta", "Ta", "Ta", "N", "N", "N", "N", "Ta", "Ta", "Ta", "Ta", "N", "N", "N", "N", "Ta", "Ta", "Ta", "Ta", "N", "N", "N", "N", "Ta", "Ta", "Ta", "Ta", "N", "N", "N", "N"], "positions_A": [[2.38, 4.482, 19.088], [2.384, 6.336, 20.645], [2.369, 6.347, 17.423], [4.003, 7.264, 19.105], [4.031, 9.185, 20.54], [4.013, 9.047, 17.301], [2.424, 10.082, 18.986], [2.494, 11.91, 20.574], [2.503, 12.02, 17.32], [4.124, 12.882, 19.088], [4.12, 14.736, 20.643], [4.136, 14.744, 17.419], [2.502, 15.661, 19.101], [2.474, 17.584, 20.536], [2.492, 17.448, 17.301], [4.081, 18.483, 18.984], [4.01, 20.31, 20.574], [4.002, 20.422, 17.318], [-0.065, 12.476, 14.65], [0.051, 8.505, 14.64], [0.066, 4.089, 14.645], [-0.05, 0.119, 14.645], [0.009, 2.104, 14.833], [-0.087, 14.702, 14.692], [-0.01, 10.486, 14.832], [0.09, 6.301, 14.692], [1.529, 14.696, 13.52], [1.608, 10.51, 13.424], [1.706, 6.297, 13.512], [1.624, 2.097, 13.424], [1.657, 4.233, 13.144], [1.58, -0.042, 13.144], [1.577, 12.642, 13.142], [1.653, 8.368, 13.146], [0.0, 0.0, 11.552], [0.0, 12.599, 11.552], [0.0, 8.4, 11.552], [0.0, 4.2, 11.552], [0.0, 6.3, 11.774], [0.0, 2.1, 11.774], [0.0, 14.699, 11.774], [0.0, 10.5, 11.774], [1.616, 2.1, 10.239], [1.616, 14.699, 10.239], [1.616, 10.5, 10.239], [1.616, 6.3, 10.239], [1.616, 8.4, 10.024], [1.616, 4.2, 10.024], [1.616, 16.799, 10.024], [1.616, 12.599, 10.024], [3.233, 4.2, 8.343], [3.233, 0.0, 8.343], [3.233, 12.599, 8.343], [3.233, 8.4, 8.343], [0.0, 10.5, 8.667], [0.0, 6.3, 8.667], [0.0, 2.1, 8.667], [0.0, 14.699, 8.667], [1.616, 6.3, 7.251], [1.616, 2.1, 7.251], [1.616, 14.699, 7.251], [1.616, 10.5, 7.251], [1.616, 12.599, 6.981], [1.616, 8.4, 6.981], [1.616, 4.2, 6.981], [1.616, 16.799, 6.981]]}}, {"contact_thickness": "7 planes", "contact_strains": [0.0422, -0.0427], "area_A2": 54.31, "weight": 0.5, "values": {"electron_barrier_eV": 0.677, "hole_barrier_eV": 1.253, "work_function_of_slab_underside_eV": 4.495, "vacuum_level_change_on_adding_sheet_eV": 0.163, "rigid_work_of_separation_J_per_m2": 1.207, "spacing_between_outer_planes_A": 2.619}, "largest_force_eV_per_A": 0.03, "structure_from_learned_potential": {"cell_A": [[3.233, 0.0, 0.0], [0.0, 16.799, 0.0], [0.0, 0.0, 29.264]], "symbols": ["W", "S", "Se", "W", "S", "Se", "W", "S", "Se", "W", "S", "Se", "W", "S", "Se", "W", "S", "Se", "Ta", "Ta", "Ta", "Ta", "N", "N", "N", "N", "Ta", "Ta", "Ta", "Ta", "N", "N", "N", "N", "Ta", "Ta", "Ta", "Ta", "N", "N", "N", "N", "Ta", "Ta", "Ta", "Ta", "N", "N", "N", "N", "Ta", "Ta", "Ta", "Ta", "N", "N", "N", "N", "Ta", "Ta", "Ta", "Ta", "N", "N", "N", "N", "Ta", "Ta", "Ta", "Ta", "N", "N", "N", "N"], "positions_A": [[2.519, 15.648, 20.72], [2.49, 17.564, 22.163], [2.501, 17.43, 18.915], [4.097, 18.457, 20.592], [4.046, 20.284, 22.185], [4.045, 20.385, 18.931], [2.417, 21.248, 20.684], [2.41, 23.107, 22.257], [2.387, 23.127, 19.057], [4.023, 24.053, 20.718], [4.052, 25.962, 22.168], [4.041, 25.836, 18.914], [2.446, 26.856, 20.597], [2.496, 28.683, 22.192], [2.499, 28.788, 18.942], [4.125, 29.65, 20.691], [4.132, 31.508, 22.264], [4.155, 31.523, 19.058], [-0.066, 12.567, 16.193], [0.054, 8.423, 16.193], [0.058, 4.168, 16.183], [-0.06, 0.026, 16.201], [-0.003, 2.098, 16.299], [-0.08, 14.692, 16.307], [-0.008, 10.493, 16.299], [0.075, 6.291, 16.298], [1.546, 14.698, 14.972], [1.609, 10.497, 14.943], [1.681, 6.3, 14.965], [1.615, 2.096, 14.942], [1.64, 4.204, 14.686], [1.594, -0.009, 14.692], [1.592, 12.604, 14.688], [1.64, 8.392, 14.69], [0.0, 0.0, 13.071], [0.0, 12.599, 13.071], [0.0, 8.4, 13.071], [0.0, 4.2, 13.071], [0.0, 6.3, 13.366], [0.0, 2.1, 13.366], [0.0, 14.699, 13.366], [0.0, 10.5, 13.366], [1.616, 2.1, 11.858], [1.616, 14.699, 11.858], [1.616, 10.5, 11.858], [1.616, 6.3, 11.858], [1.616, 8.4, 11.523], [1.616, 4.2, 11.523], [1.616, 16.799, 11.523], [1.616, 12.599, 11.523], [3.233, 4.2, 10.039], [3.233, 0.0, 10.039], [3.233, 12.599, 10.039], [3.233, 8.4, 10.039], [0.0, 10.5, 10.155], [0.0, 6.3, 10.155], [0.0, 2.1, 10.155], [0.0, 14.699, 10.155], [1.616, 6.3, 8.377], [1.616, 2.1, 8.377], [1.616, 14.699, 8.377], [1.616, 10.5, 8.377], [1.616, 12.599, 8.614], [1.616, 8.4, 8.614], [1.616, 4.2, 8.614], [1.616, 16.799, 8.614], [0.0, 8.4, 7.217], [0.0, 4.2, 7.217], [0.0, 16.799, 7.217], [0.0, 12.599, 7.217], [3.233, 14.699, 7.0], [3.233, 10.5, 7.0], [3.233, 6.3, 7.0], [3.233, 2.1, 7.0]]}, "structure_after_dft": {"cell_A": [[3.233, 0.0, 0.0], [0.0, 16.799, 0.0], [0.0, 0.0, 29.264]], "symbols": ["W", "S", "Se", "W", "S", "Se", "W", "S", "Se", "W", "S", "Se", "W", "S", "Se", "W", "S", "Se", "Ta", "Ta", "Ta", "Ta", "N", "N", "N", "N", "Ta", "Ta", "Ta", "Ta", "N", "N", "N", "N", "Ta", "Ta", "Ta", "Ta", "N", "N", "N", "N", "Ta", "Ta", "Ta", "Ta", "N", "N", "N", "N", "Ta", "Ta", "Ta", "Ta", "N", "N", "N", "N", "Ta", "Ta", "Ta", "Ta", "N", "N", "N", "N", "Ta", "Ta", "Ta", "Ta", "N", "N", "N", "N"], "positions_A": [[2.497, 15.65, 20.681], [2.466, 17.576, 22.109], [2.49, 17.433, 18.878], [4.073, 18.477, 20.558], [3.988, 20.301, 22.151], [3.978, 20.418, 18.897], [2.356, 21.278, 20.67], [2.359, 23.13, 22.226], [2.343, 23.134, 18.998], [3.976, 24.05, 20.681], [4.005, 25.976, 22.108], [3.981, 25.832, 18.876], [2.398, 26.876, 20.557], [2.484, 28.7, 22.15], [2.494, 28.818, 18.897], [4.116, 29.678, 20.67], [4.114, 31.529, 22.226], [4.13, 31.533, 18.998], [-0.075, 12.472, 16.272], [0.057, 8.528, 16.264], [0.076, 4.072, 16.272], [-0.056, 0.128, 16.263], [0.009, 2.098, 16.429], [-0.084, 14.704, 16.257], [-0.009, 10.498, 16.429], [0.085, 6.304, 16.256], [1.53, 14.695, 15.074], [1.61, 10.502, 15.003], [1.705, 6.296, 15.074], [1.623, 2.102, 15.003], [1.652, 4.236, 14.709], [1.581, -0.038, 14.711], [1.581, 12.635, 14.71], [1.653, 8.362, 14.71], [0.0, 0.0, 13.1], [0.0, 12.599, 13.1], [0.0, 8.4, 13.1], [0.0, 4.2, 13.1], [0.0, 6.3, 13.389], [0.0, 2.1, 13.389], [0.0, 14.699, 13.389], [0.0, 10.5, 13.389], [1.616, 2.1, 11.834], [1.616, 14.699, 11.834], [1.616, 10.5, 11.834], [1.616, 6.3, 11.834], [1.616, 8.4, 11.529], [1.616, 4.2, 11.529], [1.616, 16.799, 11.529], [1.616, 12.599, 11.529], [3.233, 4.2, 9.994], [3.233, 0.0, 9.994], [3.233, 12.599, 9.994], [3.233, 8.4, 9.994], [0.0, 10.5, 10.237], [0.0, 6.3, 10.237], [0.0, 2.1, 10.237], [0.0, 14.699, 10.237], [1.616, 6.3, 8.599], [1.616, 2.1, 8.599], [1.616, 14.699, 8.599], [1.616, 10.5, 8.599], [1.616, 12.599, 8.49], [1.616, 8.4, 8.49], [1.616, 4.2, 8.49], [1.616, 16.799, 8.49], [0.0, 8.4, 7.202], [0.0, 4.2, 7.202], [0.0, 16.799, 7.202], [0.0, 12.599, 7.202], [3.233, 14.699, 7.09], [3.233, 10.5, 7.09], [3.233, 6.3, 7.09], [3.233, 2.1, 7.09]]}}], "notes_on_the_results": {"notes": ["the sheet is polar, so its ionisation energy and affinity are those of the side that faces the contact; on the free sheet's far side the vacuum level differs from that side's by +0.71 eV, in r²SCAN", "the sheet is chemically bound, by over 1 J/m², so mixed states may lie in its gap, and the barriers only say where the free sheet's edges would lie"]}, "run_times": ["starting structure from the learned potential PET-MAD, 2 runs (66 to 74 atoms): 47 to 69 s each on 16 vCPUs (AMD EPYC).", "r²SCAN+rVV10 relaxation in our DFT code, 2 runs (66 to 74 atoms): 1,451 to 1,764 s each on 16 vCPUs (Intel Xeon).", "r²SCAN+rVV10 single point in our DFT code (66 atoms): 106 s on 16 vCPUs (AMD EPYC).", "r²SCAN+rVV10 single points on the whole and its two parts in our DFT code, 2 runs (66 to 74 atoms): 553 s each on 16 vCPUs (Intel Xeon).", "r²SCAN+rVV10 single point in our DFT code (74 atoms): 160 s on 60 vCPUs (AMD EPYC)."]}